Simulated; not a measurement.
{"formula": "BaSrZn2F8", "space_group": "I-4", "property": "lattice thermal conductivity", "of": {"temperature_K": 600}, "method": {"name": "the phonons' Boltzmann equation with three-phonon, four-phonon and isotope scattering, and wave-like tunnelling between branches, on forces from r²SCAN", "program": "The DFT code, phono3py 4.13 and FourPhonon 1.3, with our own scripts for the force constants", "known_error": "In our tests near 300 K, some in PBEsol, crystals that were too anharmonic for this method or had imaginary modes came out at 0.3 to 4 times the measured value."}, "notes": ["Ba and Sr are ordered here on sites with like surroundings, over which a real sample may mix them at random. The conductivity is the ordered model's. Scattering by disorder is left out, so the disordered alloy's may be several times lower, above all where it mixes unlike masses.", "An element's sites are numbered in the order in which the structure lists them.", "Wavevectors q are in the reciprocal axes of the conventional cell.", "The remaining notes are on the crystal's structure and ground state.", "The gap of a halide in r²SCAN is typically 25 to 35% too narrow, by our tests."], "caution": "Some of these results are doubtful; see the notes after them.", "structure": {"cell": {"a": 5.549, "c": 12.07}, "sites": [["Ba", "2a", 0, 0, 0], ["Sr", "2c", 0, 0.5, 0.25], ["Zn", "2b", 0, 0, 0.5], ["Zn", "2d", 0, 0.5, 0.75], ["F", "8g", 0.1422, 0.2528, 0.4136], ["F", "8g", 0.1651, 0.751, 0.828]], "relaxed_in": "r²SCAN", "starting_structure": "a calculated one from the Alexandria database"}, "values": {"conductivity_W_per_m_K": null}, "ground_state": {"method": "r²SCAN", "program": "dft", "energy_above_hull_meV_per_atom": 45, "magnetic_order": "none"}, "notes_on_the_results": {"notes": ["The conductivity isn't settled, since in displacements as large as thermal motion's at 600 K the cubic forces are 38.0% of the harmonic ones, and we trust force constants of the lattice at rest only up to 30%. The fitted force constants give no imaginary phonon.", "Its phonons' widths are on average 20.3% of their frequencies, counting none as over 100%, where we trust this perturbation theory only up to 8%. Without four-phonon scattering, whose calculated rates are unsure once they are so high, the mean width would be 11.5%. The solution itself came to 0.85 W/(m K), as a mean over directions. That and the figures below may be far off, and count as no values. In our tests, crystals that were too anharmonic mostly came out at 0.4 to 0.9 times their measured conductivities, but CuI at 4 times. The force constants were fitted to the forces in 118 randomly displaced supercells, with Born charges found by perturbation theory with r²SCAN.", "By direction, the solution came to 0.86 W/(m K) in the plane of a and b, and 0.81 along c.", "The heat capacity is 2.59 MJ/(m³ K). In displacements as large as classical thermal motion's, the cubic forces are 38% of the harmonic ones. The strongest bonds set that figure, which says little of a loosely held atom. Over all the modes, most of which carry little heat, the phonons' widths are on average 20.3% of their frequencies, and would be 11.5% without four-phonon scattering. Four-phonon collisions make 43% of the scattering of those that carry the heat.", "Half of the heat is carried by phonons below 41 cm⁻¹, and nine tenths below 181, in a spectrum that reaches 501 and whose widest gap runs from 322 to 400. Half is carried by free paths of over 1.2 nm, in modes that hold 1.2% of the heat capacity. Half is carried by phonons that are faster than 1.9 km/s, and half by those that live longer than 0.66 ps. These medians follow whichever modes still carry the heat, so more scattering can raise them.", "By frequency, in steps of 50 cm⁻¹ from zero, the shares of the heat are 57, 18, 11, 7, 2 and 3%, with 3% above 300. By branch, counted from the lowest at each wavevector, the first 6 carry 16, 28, 18, 3, 3 and 3%, and the other 30 together 29%.", "These are the 8 modes with the largest shares of the heat on this mesh of 810 wavevectors, each with its number of equivalent wavevectors, its frequency, speed and lifetime, and their joint share: branch 2 at q = (1/9, 0, 0), ×4, 14 cm⁻¹, 2.3 km/s, 10 ps, 4.8%; branch 3 at q = (1/9, 0, 0), ×4, 29 cm⁻¹, 4.5 km/s, 2.6 ps, 4.3%; branch 3 at q = (0, 0, 1/5), ×2, 24 cm⁻¹, 4.2 km/s, 7.2 ps, 4.1%; branch 2 at q = (1/9, 0, 1/5), ×8, 20 cm⁻¹, 2.3 km/s, 5.5 ps, 3.8%; branch 3 at q = (1/9, 0, 1/5), ×8, 37 cm⁻¹, 4.1 km/s, 1.6 ps, 3.7%; branch 2 at q = (1/9, 1/9, 1/5), ×8, 24 cm⁻¹, 2.2 km/s, 4.2 ps, 2.4%; branch 2 at q = (1/9, 1/9, 0), ×4, 20 cm⁻¹, 2.1 km/s, 5.1 ps, 1.6%; branch 1 at q = (1/9, 1/9, 0), ×4, 16 cm⁻¹, 2.9 km/s, 2.6 ps, 1.5%. The modes nearest Γ also stand for the longer waves that the mesh misses, so their shares, and those of the lowest frequencies, depend on the mesh. The four-phonon rates are sampled at random, so the lifetime and share of a mode that is scattered mostly that way can be far off.", "It would be 28% higher without four-phonon scattering, the same with one isotope of each element, and the same by relaxation times, which treat every collision as resisting the flow. Tunnelling between modes gives 69% of it, or 0.59 W/(m K), which is left out of the shares of the heat above. Our own correction for the longest sound waves, which phono3py's mesh samples poorly, gives 4% of the conductivity. In grains of 100 nm, whose walls scatter every phonon, it is 0.83 W/(m K), or 98% as much. That includes 0.59 W/(m K) of tunnelling, which was calculated again with the walls' scattering added to the modes' widths. Of the heat in those grains, tunnelling aside, half is carried below 45 cm⁻¹ and nine tenths below 186, and the lowest three branches carry 59%. With tunnelling, the conductivity within such a grain is 0.85 W/(m K) along a, 0.85 along b and 0.79 along c. Tunnelling isn't calculated again for the mean values without four-phonon scattering and with one isotope of each element, but is held at 0.59 W/(m K).", "By the fitted force constants, the lowest optical mode at Γ is 57 cm⁻¹, moving the atoms mostly along c, with 57% of its kinetic energy on Zn (32% on Zn1 and 25% on Zn2) and 29% on F (18% on F1 and 10% on F2); and the lowest mode of the waves that double the cell, at q = (1/2, 0, 1/2), is 31 cm⁻¹, with 42% of its kinetic energy on F (30% on F1 and 12% on F2), 30% on Zn (16% on Zn2 and 14% on Zn1), 15% on Sr and 13% on Ba. Under 40 cm⁻¹ the fit can be off by tens of cm⁻¹, and can hide a weak instability. A mode can be low because its atoms are heavy, so these shares needn't show which atom is held most loosely.", "At 600 K its phonons are strongly damped. Heat then also shifts their frequencies, which is left out, and can change the value by a third or more.", "A separate calculation of its harmonic spectrum, by frozen waves, found no imaginary mode at its own wavevectors."]}, "run_times": {"this_property": ["Drawing of randomly displaced supercells: 1 s on 4 vCPUs (AMD EPYC).", "r²SCAN single point, 78 runs: from 9 s (36 atoms, 6 k-points) to 24 s (36 atoms, 12 k-points) on 4 vCPUs (AMD EPYC), summing to 22 min.", "r²SCAN single point, 44 runs: from 6 s (48 atoms, 2×2×2 k-mesh) to 15 s (60 atoms, 12 k-points) on 16 vCPUs (AMD EPYC), summing to 6.6 min.", "r²SCAN DFPT permittivity and Born charges with their ground state (12 atoms, 4×4×4 k-mesh, further k-points of its own for the field's response): 11 s on 16 vCPUs (AMD EPYC).", "phono3py and FourPhonon, phonon Boltzmann transport with three-phonon scattering and randomly sampled four-phonon processes, after a fit of force constants to given forces (12 atoms, 810 three-phonon q-points): 3.7 min on 16 vCPUs (AMD EPYC).", "Together these used 4.3 vCPU-hours."]}}